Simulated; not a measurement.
{"material": "Sr(111) on V₂C(111) (ζ-Fe₂N structure)", "family": "metal films on conducting carbides and nitrides", "design": {"metal": "Sr(111)", "substrate": "V2C(111)"}, "interface": "Sr(111) on V₂C(111) (ζ-Fe₂N structure)", "metal_structure": "fcc", "model": "A clean film on a clean face, at 0 K. It is strained to a common cell with at least six of its atoms to a layer, and never to a smaller one or a multiple of that, even where the two lattices match, so it usually meets the face at many different sites. The work of adhesion is the work to part them, or twice the metal's surface energy if that is less. The contact angle follows from it by the Young–Dupré equation.", "method": "r²SCAN+rVV10 with PAW at 450 eV, in the DFT code. The learned potential PET-MAD searched for the face's reconstruction and the film's placing, and DFT relaxed the lowest that it found, with the ceramic's lower half held and the film's outer layers rigid. There is no dipole correction. Each material's crystal and surface energy, and an insulator's band edges, were calculated once beforehand, and aren't among this design's timed runs.", "check_against_measurements": {"summary": "The work of adhesion was compared with published wetting, mostly read at second hand (Samsonov 1980, Xiao 1996, Nicholas 1998, Frage 2002, and others). Nearly all is of liquid drops, whose works were divided by 0.78, the median ratio of the liquids' measured tensions to the calculated surface energies. Only six pairs on these crystals were scored, too few for a verdict. Changes between Ag, Cu, Co and Ni on TiN were 0.89 J/m² off, against 1.68 for predicting none. The one change of substrate was 2.7 J/m² off, against a single doubtful angle for Co on ZrN, so the least change is supported only for a change of metal. On TiN and TiC, Ag, Cu, Co and Sn came out 0.5 to 1.2 J/m² too high. Pairs that reacted in the laboratory or were disputed were left out, though some are allowed here, such as Co on TiC. The angle was not scored, and the height is unchecked. Those six are all on the rock salt structure. Two that were found later, Cu on Mo₂C and Ag on Ti₂SnC, were missed by 0.1 and 0.2 J/m². The second was calculated to wet fully, so its value is just twice silver's surface energy. The other structures are unchecked, as are films of Sb, Bi and compounds.", "properties": {"work of adhesion": {"bar": "missed, with an error in a change of 1.30 J/m² where at most 0.45 was allowed, on 4 independent changes where 8 were needed", "least_change_taken_as_resolved": "1.5 J/m²"}}}, "warnings": ["To fit the cell, the film is strained by over 7% in one direction, far more than a thick film would hold. The work to part is that strained film's, while the metal's surface energy, which sets the contact angle and caps the work of adhesion, is the unstrained one."], "caution": "Some of these results are doubtful; see the notes after them.", "work_of_adhesion_J_per_m2": 0.86, "work_to_part_J_per_m2": 1.83, "work_to_part_before_sides_relax_J_per_m2": 2.21, "work_to_part_by_PET_MAD_J_per_m2": 1.46, "given_back_as_sides_relax_J_per_m2": {"film": 0.28, "ceramic": 0.1}, "contact_angle_degrees": 0, "metal_surface_energy_J_per_m2": 0.43, "ceramic_surface_energy_mean_of_both_faces_J_per_m2": 3.33, "first_layer_above_highest_ceramic_atom_angstrom": 1.63, "first_layer_to_nearest_ceramic_atom": {"Sr–V": {"least_angstrom": 2.88, "mean_angstrom": 3.06, "film_atoms": 8, "film_atoms_near_the_least": 8, "near_means_within_angstrom": 0.35}, "Sr–C": {"least_angstrom": 2.66, "mean_angstrom": 2.94, "film_atoms": 8, "film_atoms_near_the_least": 6, "near_means_within_angstrom": 0.35}}, "in_the_top_angstrom_of_a_cell_of_the_bare_face": "3 V and 2 C", "area_angstrom2": 133.8, "film_principal_strains": [0.0805, -0.0285], "angle_as_laid_between_film_shortest_in_plane_bond_and_face_shortest_repeat_degrees": 21.1, "k_mesh": [4, 2, 1], "crystals": ["V₂C is indexed in Pbcn, with a = 4.503 Å, b = 5.727 Å, c = 4.994 Å, as DFT relaxed it. It started from the Crystallography Open Database's entry 1533881, which PET-MAD relaxed first."], "structure_relaxed_by_PET_MAD": {"cell_angstrom": [[-3.016, 6.632, 0.0], [-17.158, -6.632, 0.0], [0.0, 0.0, 31.435]], "elements": ["V", "V", "V", "V", "V", "V", "V", "V", "V", "C", "C", "C", "C", "C", "C", "V", "V", "V", "V", "V", "V", "C", "C", "C", "C", "C", "C", "V", "V", "V", "V", "V", "V", "V", "V", "V", "V", "V", "V", "V", "V", "V", "V", "V", "V", "C", "C", "C", "C", "C", "C", "V", "V", "V", "V", "V", "V", "C", "C", "C", "C", "C", "C", "V", "V", "V", "V", "V", "V", "V", "V", "V", "V", "V", "V", "V", "V", "V", "V", "V", "V", "C", "C", "C", "C", "C", "C", "V", "V", "V", "V", "V", "V", "C", "C", "C", "C", "C", "C", "V", "V", "V", "V", "V", "V", "V", "V", "V", "Sr", "Sr", "Sr", "Sr", "Sr", "Sr", "Sr", "Sr", "Sr", "Sr", "Sr", "Sr", "Sr", "Sr", "Sr", "Sr", "Sr", "Sr", "Sr", "Sr", "Sr", "Sr", "Sr", "Sr", "Sr", "Sr", "Sr", "Sr", "Sr", "Sr", "Sr", "Sr"], "positions_angstrom": [[-10.901, 0.775, 5.5], [-4.177, 0.775, 5.5], [-17.626, 0.775, 5.5], [-8.181, 0.414, 6.039], [-1.457, 0.414, 6.039], [-14.906, 0.414, 6.039], [-12.804, -1.429, 6.28], [-6.08, -1.429, 6.28], [-2.371, 5.203, 6.28], [-8.032, -1.559, 6.149], [-4.323, 5.074, 6.149], [-14.756, -1.559, 6.149], [-9.519, 1.931, 6.113], [-2.794, 1.931, 6.113], [-13.228, -4.701, 6.113], [-9.956, -1.666, 6.545], [-6.247, 4.966, 6.545], [-16.68, -1.666, 6.545], [-10.938, 3.2, 6.836], [-4.214, 3.2, 6.836], [-14.647, -3.432, 6.836], [-9.908, -3.612, 6.844], [-6.199, 3.021, 6.844], [-16.632, -3.612, 6.844], [-11.374, -0.273, 6.992], [-4.649, -0.273, 6.992], [-18.098, -0.273, 6.992], [-8.149, 2.971, 7.198], [-1.425, 2.971, 7.198], [-11.858, -3.661, 7.198], [-12.818, 1.109, 7.429], [-6.093, 1.109, 7.429], [-16.526, -5.524, 7.429], [-9.98, 0.838, 7.928], [-3.256, 0.838, 7.928], [-16.705, 0.838, 7.928], [-7.927, -0.921, 8.219], [-4.218, 5.711, 8.219], [-14.652, -0.921, 8.219], [-11.799, -1.198, 8.692], [-5.074, -1.198, 8.692], [-18.523, -1.198, 8.692], [-9.722, -3.101, 8.929], [-6.013, 3.531, 8.929], [-16.447, -3.101, 8.929], [-11.707, -3.174, 9.151], [-7.998, 3.458, 9.151], [-18.432, -3.174, 9.151], [-13.215, 0.142, 9.151], [-6.491, 0.142, 9.151], [-16.924, -6.49, 9.151], [-9.983, 3.301, 9.323], [-3.259, 3.301, 9.323], [-13.692, -3.331, 9.323], [-7.882, 1.53, 9.69], [-1.157, 1.536, 9.709], [-14.612, 1.521, 9.719], [-8.328, -1.965, 9.881], [-4.633, 4.689, 9.853], [-15.066, -1.961, 9.888], [-9.852, 1.36, 9.896], [-3.138, 1.362, 9.861], [-16.598, 1.361, 9.895], [-11.823, 1.267, 10.149], [-5.113, 1.269, 10.134], [-15.56, -5.35, 10.16], [-9.734, -0.623, 10.342], [-3.038, -0.609, 10.33], [-16.487, -0.616, 10.368], [-6.917, -0.868, 10.827], [-3.241, 5.791, 10.805], [-13.649, -0.873, 10.837], [-11.6, -2.672, 11.094], [-7.914, 3.978, 11.117], [-18.336, -2.656, 11.096], [-8.722, -2.915, 11.61], [-5.048, 3.728, 11.55], [-15.512, -2.888, 11.622], [-9.679, 1.811, 11.877], [-3.003, 1.85, 11.801], [-13.46, -4.801, 11.866], [-10.211, -1.577, 11.998], [-6.517, 5.083, 11.993], [-16.991, -1.565, 12.062], [-11.646, 1.796, 12.202], [-4.954, 1.822, 12.219], [-15.432, -4.794, 12.223], [-13.626, 1.623, 12.274], [-6.923, 1.586, 12.197], [-17.42, -4.956, 12.304], [-11.596, -0.174, 12.498], [-4.866, -0.153, 12.56], [-18.386, -0.139, 12.518], [-8.306, 2.869, 12.956], [-1.725, 2.952, 12.918], [-12.108, -3.753, 12.886], [-6.844, -0.249, 12.946], [-3.198, 6.432, 12.876], [-13.549, -0.228, 13.016], [-8.809, -0.492, 12.868], [-2.138, -0.353, 12.814], [-15.517, -0.467, 12.799], [-6.548, -2.201, 13.08], [-3.072, 4.442, 12.921], [-13.39, -2.216, 13.05], [-10.709, -2.61, 13.527], [-6.689, 3.905, 13.49], [-17.733, -2.319, 13.691], [-7.636, 5.127, 15.934], [-3.676, 2.173, 14.928], [-11.203, 2.6, 14.906], [-7.65, 1.071, 15.274], [-15.038, 1.345, 15.209], [-12.015, -1.042, 15.733], [-20.516, -0.518, 15.536], [-15.399, -3.986, 14.898], [-5.162, 0.406, 19.18], [-4.582, 4.399, 19.049], [-9.241, -1.411, 18.83], [-8.819, 2.742, 19.085], [-13.691, -3.165, 18.976], [-13.026, 1.104, 19.067], [-18.05, -4.729, 18.9], [-17.311, -0.71, 18.271], [-6.303, 2.616, 22.433], [-2.65, 0.128, 22.433], [-10.592, 0.958, 22.433], [-6.94, -1.53, 22.433], [-14.882, -0.701, 22.433], [-11.229, -3.188, 22.433], [-19.171, -2.359, 22.433], [-15.518, -4.846, 22.433], [-7.308, 4.826, 25.935], [-3.656, 2.339, 25.935], [-11.597, 3.168, 25.935], [-7.945, 0.681, 25.935], [-15.887, 1.51, 25.935], [-12.234, -0.977, 25.935], [-20.176, -0.148, 25.935], [-16.524, -2.635, 25.935]]}, "structure_relaxed_by_DFT": {"cell_angstrom": [[-3.016, 6.632, 0.0], [-17.158, -6.632, 0.0], [0.0, 0.0, 31.435]], "elements": ["V", "V", "V", "V", "V", "V", "V", "V", "V", "C", "C", "C", "C", "C", "C", "V", "V", "V", "V", "V", "V", "C", "C", "C", "C", "C", "C", "V", "V", "V", "V", "V", "V", "V", "V", "V", "V", "V", "V", "V", "V", "V", "V", "V", "V", "C", "C", "C", "C", "C", "C", "V", "V", "V", "V", "V", "V", "C", "C", "C", "C", "C", "C", "V", "V", "V", "V", "V", "V", "V", "V", "V", "V", "V", "V", "V", "V", "V", "V", "V", "V", "C", "C", "C", "C", "C", "C", "V", "V", "V", "V", "V", "V", "C", "C", "C", "C", "C", "C", "V", "V", "V", "V", "V", "V", "V", "V", "V", "Sr", "Sr", "Sr", "Sr", "Sr", "Sr", "Sr", "Sr", "Sr", "Sr", "Sr", "Sr", "Sr", "Sr", "Sr", "Sr", "Sr", "Sr", "Sr", "Sr", "Sr", "Sr", "Sr", "Sr", "Sr", "Sr", "Sr", "Sr", "Sr", "Sr", "Sr", "Sr"], "positions_angstrom": [[-10.901, 0.775, 5.5], [-4.177, 0.775, 5.5], [-17.626, 0.775, 5.5], [-8.181, 0.414, 6.039], [-1.457, 0.414, 6.039], [-14.906, 0.414, 6.039], [-12.804, -1.429, 6.28], [-6.08, -1.429, 6.28], [-2.371, 5.203, 6.28], [-8.032, -1.559, 6.149], [-4.323, 5.074, 6.149], [-14.756, -1.559, 6.149], [-9.519, 1.931, 6.113], [-2.794, 1.931, 6.113], [-13.228, -4.701, 6.113], [-9.956, -1.666, 6.545], [-6.247, 4.966, 6.545], [-16.68, -1.666, 6.545], [-10.938, 3.2, 6.836], [-4.214, 3.2, 6.836], [-14.647, -3.432, 6.836], [-9.908, -3.612, 6.844], [-6.199, 3.021, 6.844], [-16.632, -3.612, 6.844], [-11.374, -0.273, 6.992], [-4.649, -0.273, 6.992], [-18.098, -0.273, 6.992], [-8.149, 2.971, 7.198], [-1.425, 2.971, 7.198], [-11.858, -3.661, 7.198], [-12.818, 1.109, 7.429], [-6.093, 1.109, 7.429], [-16.526, -5.524, 7.429], [-9.98, 0.838, 7.928], [-3.256, 0.838, 7.928], [-16.705, 0.838, 7.928], [-7.927, -0.921, 8.219], [-4.218, 5.711, 8.219], [-14.652, -0.921, 8.219], [-11.799, -1.198, 8.692], [-5.074, -1.198, 8.692], [-18.523, -1.198, 8.692], [-9.722, -3.101, 8.929], [-6.013, 3.531, 8.929], [-16.447, -3.101, 8.929], [-11.707, -3.174, 9.151], [-7.998, 3.458, 9.151], [-18.432, -3.174, 9.151], [-13.215, 0.142, 9.151], [-6.491, 0.142, 9.151], [-16.924, -6.49, 9.151], [-9.983, 3.301, 9.323], [-3.259, 3.301, 9.323], [-13.692, -3.331, 9.323], [-7.878, 1.531, 9.669], [-1.145, 1.54, 9.678], [-14.611, 1.525, 9.676], [-8.322, -1.964, 9.864], [-4.628, 4.69, 9.845], [-15.061, -1.957, 9.874], [-9.845, 1.364, 9.878], [-3.118, 1.368, 9.853], [-16.585, 1.369, 9.885], [-11.829, 1.281, 10.112], [-5.106, 1.281, 10.084], [-15.556, -5.339, 10.126], [-9.746, -0.625, 10.322], [-3.047, -0.618, 10.308], [-16.488, -0.613, 10.35], [-6.895, -0.871, 10.795], [-3.212, 5.777, 10.79], [-13.632, -0.872, 10.813], [-11.546, -2.72, 11.094], [-7.876, 3.943, 11.108], [-18.285, -2.661, 11.084], [-8.713, -2.945, 11.57], [-5.052, 3.703, 11.508], [-15.504, -2.913, 11.582], [-9.664, 1.816, 11.827], [-2.976, 1.821, 11.767], [-13.421, -4.808, 11.834], [-10.188, -1.602, 12.01], [-6.485, 5.066, 11.996], [-16.953, -1.57, 12.066], [-11.613, 1.785, 12.188], [-4.911, 1.815, 12.206], [-15.378, -4.812, 12.213], [-13.591, 1.602, 12.276], [-6.891, 1.578, 12.174], [-17.383, -4.978, 12.291], [-11.557, -0.174, 12.439], [-4.829, -0.147, 12.499], [-18.337, -0.137, 12.476], [-8.312, 2.799, 12.983], [-1.716, 2.893, 12.887], [-12.071, -3.792, 12.919], [-6.788, -0.262, 12.905], [-3.145, 6.412, 12.877], [-13.504, -0.262, 12.997], [-8.728, -0.557, 12.765], [-2.078, -0.455, 12.799], [-15.46, -0.547, 12.8], [-6.487, -2.215, 12.991], [-3.009, 4.423, 12.84], [-13.354, -2.254, 12.932], [-10.678, -2.626, 13.555], [-6.773, 3.902, 13.496], [-17.661, -2.458, 13.64], [-7.452, 5.152, 16.003], [-3.617, 2.183, 14.879], [-11.077, 2.583, 14.827], [-7.669, 0.91, 15.251], [-15.047, 1.349, 15.196], [-12.219, -0.973, 15.653], [-20.264, -0.498, 15.52], [-15.276, -3.952, 14.855], [-5.215, 0.437, 19.097], [-4.59, 4.415, 18.946], [-9.297, -1.415, 18.584], [-8.854, 2.724, 18.976], [-13.685, -3.124, 18.884], [-13.026, 1.157, 18.959], [-18.083, -4.666, 18.715], [-17.213, -0.613, 18.438], [-6.331, 2.651, 22.311], [-2.678, 0.164, 22.311], [-10.62, 0.993, 22.311], [-6.968, -1.494, 22.311], [-14.91, -0.665, 22.311], [-11.257, -3.152, 22.311], [-19.199, -2.323, 22.311], [-15.547, -4.81, 22.311], [-7.336, 4.862, 25.813], [-3.684, 2.374, 25.813], [-11.626, 3.203, 25.813], [-7.973, 0.716, 25.813], [-15.915, 1.545, 25.813], [-12.262, -0.942, 25.813], [-20.204, -0.113, 25.813], [-16.552, -2.6, 25.813]]}, "work_of_adhesion_is_capped": "The calculated work to part is larger than the metal's own work of cohesion, so the work of adhesion is the latter. The work to part is the interface's, and a margin of under about 0.1 J/m² doesn't settle which would break first.", "notes_on_the_results": {"warnings": ["The first layer's atoms have moved sideways against one another by 0.7 Å in rms, so that layer has turned or rearranged under the rest of the film, and the results are for that structure. In PET-MAD this placing takes 1.46 J/m² to part, against a median of 1.45 for all 16."]}, "run_times": ["search of a film's placings with PET-MAD (140 atoms): 178 s on 16 vCPUs (AMD EPYC).", "r²SCAN+rVV10 relaxation of a slab, 5 runs (32 to 140 atoms): 34 to 566 s each on 16 vCPUs (AMD EPYC)."]}